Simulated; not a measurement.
{"formula": "Ba8In6O17", "space_group": "C2/m", "property": "vacancy", "of": {"defect": "Ba vacancy", "charge": 0}, "method": {"name": "r²SCAN supercell, relaxed in a fixed cell", "program": "dft", "known_error": "In 25 pure metals the vacancy's energy was 0.3 eV from the measured one on average and up to 1.1 eV off, and five vacancies other than O's in compounds with a gap were 0.2 to 1.1 eV too low; no alloy or metallic compound was checked, and of magnetic compounds only two oxides, whose O vacancies were 0.3 and 0.9 eV too high."}, "notes": ["Only the neutral defect was calculated, though in a crystal with a gap a charged one may cost less.", "An element's sites are numbered in the order in which the structure lists them.", "The remaining notes are on the crystal's structure and ground state.", "The gap of an oxide of Zn, Cd, In or tetravalent Sn in r²SCAN is often half the real one."], "structure": {"cell": {"a": 6.122, "b": 29.406, "c": 6.107, "beta": 90.07}, "sites": [["Ba", "8j", 0.2429, 0.2055, 0.7654], ["Ba", "8j", 0.2431, 0.4316, 0.2573], ["In", "4i", 0.2368, 0, 0.2361], ["In", "8j", 0.229, 0.3598, 0.726], ["O", "2a", 0, 0, 0], ["O", "2b", 0, 0.5, 0], ["O", "2c", 0, 0, 0.5], ["O", "4g", 0, 0.3629, 0], ["O", "4h", 0, 0.1339, 0.5], ["O", "4h", 0, 0.3415, 0.5], ["O", "8j", 0.1841, 0.2074, 0.1946], ["O", "8j", 0.189, 0.432, 0.6927]], "relaxed_in": "r²SCAN", "starting_structure": "a calculated one from the Materials Project"}, "values": {"formation_energy_with_its_atom_put_in_its_element_eV": null, "element_as": null, "change_of_net_moment_muB": null}, "ground_state": {"method": "r²SCAN", "program": "dft", "energy_above_hull_meV_per_atom": 80, "magnetic_order": "none"}, "notes_on_the_results": {"notes": ["Its energy isn't settled. Of the 96 atoms over 5.0 Å away, it moves 16 by more than the 0.5 Å that is allowed. The largest such move is O's 2.93 Å, so the supercell may be too small for it, or the crystal unstable. The crystal itself has a lower form, into which the defect lets it relax. With the atom put back, the supercell of 124 atoms relaxes to 26 meV per atom under the crystal, or 3.23 eV in all. There O has moved furthest, by 2.80 Å, and to within 0.1 Å the space group is P1. In a supercell of 124 atoms that repeats every 12.2 Å, the calculation gave 6.42 eV for the vacancy on Ba1, against bcc Ba (space group Im-3m). The vacancy is set against the supercell relaxed without it, which lies 3.23 eV under the undistorted crystal. A lone vacancy's energy in this crystal may be very different, so nothing here counts as a value. A learned potential (PET-OMat) finds the crystal itself ready to distort, as DFT does, so DFT started from the undistorted crystal. There was no general search for other minima, and one may be lower. Eight further starting structures for DFT, on two of the sites, had a new bond between two of the vacancy's anions. One of those gave the lowest form. Its lead over the other forms may include the crystal's own gain. Such a starting structure might lower another site too.", "The remaining notes are on the crystal's structure and ground state.", "The crystal's relaxation began in space group P-1 with 31 atoms in the primitive cell, and ended within 0.03 Å of the higher symmetry of space group C2/m."]}, "run_times": {"this_property": ["The learned potential PET-OMat, relaxations of a supercell with a vacancy (123 atoms, 4 defect positions): 4.6 min on 16 vCPUs (AMD EPYC).", "r²SCAN relaxation in a fixed cell, 17 runs (8 k-points): from 3.1 min (124 atoms, 8 steps) to 15 min (123 atoms, spin-polarised, 19 steps) on 16 vCPUs (AMD EPYC), summing to 2.0 h.", "r²SCAN single point, 28 runs: from 14 s (31 atoms, 32 k-points) to 4.1 min (123 atoms, 8 k-points, spin-polarised) on 16 vCPUs (AMD EPYC), summing to 67 min.", "Together these used 51 vCPU-hours.", "Its runs, timed or not, include those on the perfect crystal, but not any shared ones behind its element's energy."]}}